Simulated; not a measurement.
{"formula": "Mg2Si", "space_group": "Pnma", "property": "vacancy", "of": {"defect": "Si vacancy", "charge": 0}, "method": {"name": "r²SCAN supercell, relaxed in a fixed cell", "program": "dft", "known_error": "In 25 pure metals the vacancy's energy was 0.3 eV from the measured one on average and up to 1.1 eV off; no alloy or metallic compound was checked, and of magnetic compounds only two oxides, whose O vacancies were 0.3 and 0.9 eV too high."}, "notes": ["It is in a supercell of 48 atoms that repeats every 10.6 Å.", "Its cell was run without spin, so no moment was looked for.", "In the compound the chemical potential of Si is at most its element's, and wherever it is lower, the vacancy costs less by as much."], "structure": {"cell": {"a": 6.993, "b": 4.197, "c": 7.99}, "sites": [["Mg", "4c", 0.0318, 0.25, 0.166], ["Mg", "4c", 0.1402, 0.25, 0.5613], ["Si", "4c", 0.253, 0.25, 0.876]], "relaxed_in": "r²SCAN", "starting_structure": "a calculated one from the Open Quantum Materials Database"}, "values": {"formation_energy_with_its_atom_put_in_its_element_eV": 1.23, "the_same_with_no_atom_moved_eV": 1.52, "element_as": "Si (space group Fd-3m)", "change_of_net_moment_muB": null}, "ground_state": {"method": "r²SCAN", "program": "dft", "energy_above_hull_meV_per_atom": 89, "magnetic_order": "none"}, "notes_on_the_results": {"notes": ["Relaxing moves the nearest atoms: 9 Mg by between 0.18 Å inwards and 0.21 Å outwards.", "A learned potential (PET-OMat) gave DFT its first guess, and found no other low minimum by pushing the atoms around this vacancy.", "The remaining notes are on the crystal's structure and ground state.", "The crystal lies 89 meV per atom above another structure of this formula, a measured one (COD 1537740) in space group Fm-3m."]}, "run_times": {"this_property": ["The learned potential PET-OMat, relaxations of a supercell with a vacancy (47 atoms, 1 defect position): 22 s on 16 vCPUs (Intel Xeon).", "r²SCAN relaxation in a fixed cell, 2 runs (16 k-points, 4 steps): 25 s (48 atoms) and 28 s (47 atoms) on 16 vCPUs (AMD EPYC).", "r²SCAN single point, 3 runs: from 12 s (12 atoms, 768 k-points) to 2.0 min (47 atoms, 192 k-points) on 16 vCPUs (AMD EPYC), summing to 2.5 min.", "r²SCAN single point (12 atoms, 64 k-points): 10 s on 4 vCPUs (AMD EPYC).", "Together these used 60 vCPU-minutes.", "Its runs, timed or not, include those on the perfect crystal, but not any shared ones behind its element's energy."]}}